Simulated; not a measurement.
{"formula": "NbVMn", "space_group": "Imma", "property": "altermagnetism and spin splitting", "method": {"name": "r²SCAN", "program": "dft", "known_error": "Its classing of a given order agreed with a second analysis for all 137 antiferromagnets in our tests, so it is as sure as the calculated order and structure."}, "notes": ["In the calculated order, spins are opposed in all of the Mn–V pairs at 2.48 Å and in none of the Mn–Mn pairs at 2.53 Å. The real crystal's pattern can be another.", "The remaining notes are on the crystal's structure and ground state.", "r²SCAN can give a metal moments that are too large, or that the real one lacks, and can choose the wrong order."], "caution": "The crystal's structure or ground state is in some doubt; see the notes after the results.", "values": {"is_altermagnet": false, "largest_spin_moment_within_a_sphere_μB": 2.16, "best_other_order_less_best_altermagnet_meV_per_magnetic_atom": -156}, "structure": {"cell": {"a": 4.947, "b": 5.068, "c": 6.935}, "sites": [["Nb", "4e", 0, 0.25, 0.6271], ["V", "4c", 0.25, 0.25, 0.25], ["Mn", "4a", 0, 0, 0]], "relaxed_in": "r²SCAN", "starting_structure": "a calculated one from the Alexandria database"}, "ground_state": {"method": "r²SCAN", "program": "dft", "energy_above_hull_meV_per_atom": 48, "magnetic_order": "antiferromagnetic"}, "notes_on_the_results": {"notes": ["It isn't an altermagnet, since a translation takes one spin's atoms to the other's, which makes the two spins' bands the same at every k-point. Of the orders that were searched, the best altermagnet lies 156 meV per magnetic atom higher. That compares the best order of each sort on the structure and k-points of the search's rougher runs, and so leaves out what each gains by relaxing.", "The remaining notes are on the crystal's structure and ground state.", "In its magnetic order, a distortion strains the crystal by up to 0.4%, which is averaged out in the structure that is given."]}}